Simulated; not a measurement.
{"formula": "Zr3Ni4Bi2Sb2", "space_group": "I-42m", "property": "piezoelectric response", "method": {"name": "r²SCAN, from the Berry phases and stresses of strained cells, the Born charges and the vibrations at Γ, at 0 K", "program": "dft", "known_error": "In our tests of r²SCAN on three crystals like wurtzite, d₃₃ was 2 to 20% from the measured one, and a soft crystal's coefficients, or those whose electrons' and atoms' parts largely cancel, can be much further off."}, "notes": ["The coefficients are the independent ones of one domain, in Voigt's notation, with x along a and y in the plane of a and b. e is for a held strain, and d for a free crystal. Both change sign in the inverted crystal.", "The values leave out spin–orbit coupling.", "The remaining notes are on the crystal's structure and ground state.", "Without spin–orbit coupling, the gap in r²SCAN of a compound of Pb, Bi or Po can be far wider than the real one, as it is in PbTe and Bi₂Te₃."], "caution": "Some of these results are doubtful; see the notes after them.", "structure": {"cell": {"a": 6.12, "c": 12.205}, "sites": [["Zr", "2a", 0, 0, 0], ["Zr", "4d", 0, 0.5, 0.25], ["Ni", "8i", 0.2379, 0.2379, 0.1334], ["Bi", "4c", 0, 0.5, 0], ["Sb", "4e", 0, 0, 0.2619]], "relaxed_in": "r²SCAN", "starting_structure": "a calculated one from the Open Quantum Materials Database"}, "values": {"largest_longitudinal_e_C_per_m2": 0.09, "largest_longitudinal_d_pC_per_N": 0.8, "largest_shear_d_pC_per_N": 1.6, "size_of_hydrostatic_d_pC_per_N": 0.0, "largest_longitudinal_g_mV_m_per_N": 3.8, "largest_thickness_coupling_k2_percent": 0.0, "largest_shear_thickness_coupling_k2_percent": 0.1, "largest_clamped_film_e31f_C_per_m2": 0.1, "largest_harvesting_figure_GPa": 0.05, "e_C_per_m2": {"e14": -0.09, "e36": -0.05}, "d_pC_per_N": {"d14": -1.6, "d36": -0.9}, "elastic_constants_GPa": {"C11": 209, "C12": 65.3, "C13": 61.8, "C33": 198, "C44": 56.2, "C66": 63.1}}, "ground_state": {"method": "r²SCAN", "program": "dft", "energy_above_hull_meV_per_atom": 0, "magnetic_order": "none"}, "notes_on_the_results": {"notes": ["The longitudinal e is largest in size along (x, y, z) = (0.58, 0.58, 0.58), at −0.09 C/m². Of that, −0.05 comes from the electrons with the atoms held, and −0.04 from the atoms' shifts.", "A plate's most nearly longitudinal thickness vibration has a coupling k² of under 0.1%, however the plate is cut. A shear thickness vibration's k² is up to 0.1%, with the normal along the lattice's [110]. Its motion is along (x, y, z) = (0.00, 0.00, 1.00), with an e of 0.09 C/m² in size and a stiffness at zero field of 56.2 GPa. The static permittivity along that normal is 23.1.", "In a film that its substrate holds in the plane, the transverse coefficient e₃₁,f, which is the charge on its faces for a stretch in the plane, is up to 0.10 C/m² in size, with the film's normal along (x, y, z) = (0.39, 0.82, 0.42). With that normal, e₃₁,f is +0.10 C/m² for a stretch along (x, y, z) = (−0.67, −0.06, 0.74), against +0.01 for one across that. Of the +0.10, +0.04 comes from the electrons with the atoms held, and +0.06 from the atoms' shifts, to which the vibration at 199 cm⁻¹ (31% Ni, 30% Zr, 23% Sb and 16% Bi, by kinetic energy) gives +0.14. The harvesting figure e₃₁,f²/ε is up to 0.05 GPa, with the normal along (x, y, z) = (0.39, 0.82, 0.42), where the film's relative permittivity is 23.0.", "In size, the largest longitudinal d is 0.8 pC/N, along (x, y, z) = (0.58, 0.58, 0.58). The largest voltage coefficient g of a plate with electrodes on its faces, which is d over the free crystal's permittivity, both along its normal, is 3.8 mV m/N, along (x, y, z) = (0.58, 0.58, 0.58). The largest shear coefficient of any cut is 1.6 pC/N in size, with the field along a, and the shear in the plane normal to the field. The crystal isn't polar, so an equal pressure on all sides gives no polarisation.", "No total e here reaches 0.1 C/m², and two programs' values can differ by 0.02 C/m², so e and the figures that follow from it are rough."]}, "run_times": {"this_property": ["r²SCAN DFPT Γ-point phonons, permittivity and Born charges with their ground state (11 atoms, 5×5×5 k-mesh, further k-points of its own for the field's response): 3.5 min on 16 vCPUs (Intel Xeon).", "r²SCAN single point with Berry-phase polarisation, 5 runs (11 atoms, 6×6×6 k-mesh): 80 s to 2.2 min each on 4 vCPUs (Intel Xeon), summing to 9.4 min.", "Together these used 94 vCPU-minutes."]}}